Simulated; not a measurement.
{"formula": "Cs2Te2", "space_group": "Pbam", "property": "point defect", "of": {"defect": "Cs vacancy"}, "method": {"name": "r²SCAN+rVV10 supercell at one k-point, searched from several starting structures in PBEsol, corrected for its size, and set against HSE06's band edges", "program": "VASP 6.6.1, with our DFT code for the band edges and the permittivity, and pydefect 0.10.1 for the correction", "known_error": "This sort of defect wasn't checked systematically, but donors' levels deeper than 0.1 eV were 0.4 eV from measured ones on average, and anion vacancies' 0.6 eV, and localised holes were up to 0.8 eV too deep; formation energies were 0.5 eV off for Schottky and Frenkel pairs, nearly all in halides, and a like calculation of neutral oxygen vacancies was 0.8 eV off."}, "notes": ["Charges from +3 to −1 were calculated, in a supercell of 48 atoms whose images lie 12.1 Å apart. There, at one mean-value k-point, away from Γ, VASP relaxed nine defect structures with PBEsol, and then, with r²SCAN+rVV10, the best at each charge that the defect held. A relaxation stops, often at its first step in the second functional, once it is predicted to gain under 4 meV more in the first or 8 meV in the second, and that gain is counted. One that runs out of steps may have up to 50 meV left. The size correction (after Kumagai and Oba) uses a static permittivity of 6.8 to 9.4 by axis.", "The remaining notes are on the crystal's structure and ground state.", "The gap in r²SCAN+rVV10 is typically 20 to 30% too narrow, by our tests."], "caution": "Some of these results are doubtful; see the notes after them.", "structure": {"cell": {"a": 6.075, "b": 11.538, "c": 4.993}, "sites": [["Cs", "4g", 0.1645, 0.1379, 0], ["Te", "4h", 0.1374, 0.4024, 0.5]], "relaxed_in": "r²SCAN+rVV10", "starting_structure": "a calculated one from the Materials Project"}, "values": {"host_band_gap_eV": 1.83, "stable_charges": [0, -1], "further_charges_may_be_stable": true, "transition_levels": [{"charges": "0/-1", "above_valence_band_eV": 0.45, "below_conduction_band_eV": 1.38, "kind": "hole localised at the defect"}], "formation_energy_with_fermi_level_at_valence_band_top_eV": {"0": 0.77, "-1": 1.22}, "formation_energy_with_fermi_level_in_mid_gap_eV": 0.31, "growth_for_these_energies": {"favours_the_defect": "most", "chemical_potentials_from_elements_at_0_K_eV": {"Cs": -2.0}, "in_equilibrium_with": ["solid Cs₂Te₃ from the Materials Project"]}, "opposite_growth": {"chemical_potentials_from_elements_at_0_K_eV": {"Cs": -1.61}, "in_equilibrium_with": ["solid Cs₅Te₃ from the Materials Project"], "adds_to_formation_energy_eV": 0.38}, "unpaired_electrons": {"0": 1, "-1": 0}, "capture_of_a_carrier": {"charge_before": 0, "captures": "electron", "zero_phonon_line_eV": 1.38, "relaxation_energy_eV": 0.29, "mean_phonon_energy_meV": 14, "huang_rhys_factor": 20.6, "classical_barrier_to_nonradiative_capture_eV": 1.04, "emission_peak_if_radiative_eV": 1.09, "emission_width_at_300_K_eV": 0.29}}, "ground_state": {"method": "r²SCAN+rVV10", "program": "our DFT code", "energy_above_hull_meV_per_atom": 0, "magnetic_order": "none"}, "notes_on_the_results": {"notes": ["Aligned by the mean electrostatic potential, HSE06's valence-band top lies 0.29 eV below r²SCAN+rVV10's, and its conduction-band bottom 0.25 eV above r²SCAN+rVV10's, whose gap is 1.29 eV with the supercell's settings. These values leave out spin–orbit coupling, which narrows the ground state's gap by 0.06 eV. Unless it is said below, a deep level stays put while those edges move, so its depth changes by that edge's shift.", "At the level (0/−1) the hole is localised on a bonded pair of Te that were 2.82 Å apart. Its energy is taken from the orbital that it empties, in the distorted cell with that orbital filled, since r²SCAN would spread it out, and moves with the valence-band top from r²SCAN to HSE06. It isn't known whether the defect can turn positive, since no starting structure put a second hole into the first one's distortion.", "At a charge of −1, its 3 nearest Cs (at first 3.76 to 3.99 Å away) move by 0.3 to 0.6 Å inwards, and its 8 nearest Te (at first 3.83 to 4.09 Å away) move about 0.1 Å outwards. At a charge of 0 the defect has the localised hole. It is shared by two Te that were already bonded, and hold 40% and 37% of its orbital. Their bond shortens from 2.82 to 2.72 Å. The first Te's 7 bonds to Cs, of 3.80 to 4.05 Å, lengthen by between 0.05 and 0.16 Å.", "At a charge of 0 the defect can capture an electron from the conduction-band bottom, which frees 1.38 eV. The atoms then move, by 5.4 amu^½ Å in mass-weighted distance, and give 0.29 eV to phonons, so the emission peaks at 1.09 eV. Of that relaxation, 0.10 eV is the correction for the cell's size, mostly for the ions' polarisation beyond it. The motion and its forces are only those within the cell. By the forces that set off that motion, the phonons' mean energy is 14 meV, and so the Huang–Rhys factor is 21. That makes the band 0.15 eV wide at half its height in the cold, and 0.29 eV at 300 K. The two states' parabolas cross 1.0 eV up, which is the classical barrier to capture without light. Any error in HSE06's gap passes into these energies. Stiff modes rule the phonons' mean energy, so the Huang–Rhys factor is a lower bound. The electron is taken from its band's edge, though by this method it first traps itself in this crystal, by 0.54 eV, which would lower the zero-phonon line by as much. In our tests in GaN, this method's emission peaks were 0.15 to 0.9 eV too low.", "With the Fermi level less than 0.61 eV below the conduction-band bottom its energy is below zero, so it would form until it had pushed the Fermi level back.", "The remaining notes are on the crystal's structure and ground state.", "Only estimates put some other structures of this formula higher, so one may still be lower. They rest on stored DFT results in our DFT code's r²SCAN and VASP's r²SCAN, shifted by a fit to the scale of our DFT code's r²SCAN+rVV10. Only the shift depends on structures that a learned potential relaxed."]}, "run_times": {"this_property": ["Our DFT code, r²SCAN single point, 2 runs (8 atoms): 5 s (24 k-points) and 7 s (120 k-points) on 4 vCPUs (AMD EPYC 9R45).", "Our DFT code, r²SCAN single point with band energies, 4 runs (8 atoms): from 5 s (24 k-points, bands at 17 k-points) to 22 s (24 k-points, bands at 71 k-points) on 4 vCPUs, summing to 65 s.", "Our DFT code, HSE06 single point with band energies (8 atoms, 64 k-points, bands at 3 k-points): 1.8 min on 32 vCPUs (AMD EPYC).", "Our DFT code, r²SCAN DFPT Γ-point phonons, permittivity and Born charges with their ground state (8 atoms, 64 k-points, further k-points of its own for the field's response): 3.8 min on 4 vCPUs (Intel Xeon 6975P-C).", "pydefect, finite-size charge corrections, 20 runs: 2 to 3 s each on 4 vCPUs, summing to 46 s.", "Its runs, timed or not, include those on the perfect crystal, and any on an element, but not those behind its hull of competing phases."]}}